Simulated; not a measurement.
{"formula": "Tl3VSe2S2", "space_group": "Fmm2", "property": "effective masses", "method": {"name": "r²SCAN+rVV10 without spin–orbit coupling or phonons, as the bare bands' conductivity masses, averaged over each edge's carriers at 300 K", "program": "The DFT code and BoltzTraP2 26.3.1", "known_error": "In our tests against HSE06 with spin–orbit coupling, r²SCAN's mean masses were 8% off for the electrons of 12 semiconductors and 13% off for the holes of nine, which were mostly too light."}, "notes": ["A carrier's mass is the harmonic mean over directions.", "The distance to the next band is the least at one k-point, among the states within 0.1 eV of the edge.", "Spin–orbit coupling on its heavy atoms can change the masses markedly.", "Coordinates of k are in the reciprocal axes of the conventional cell.", "The remaining notes are on the crystal's structure and ground state.", "The gap in r²SCAN+rVV10 is typically 20 to 30% too narrow, by our tests."], "structure": {"cell": {"a": 10.512, "b": 11.012, "c": 7.649}, "sites": [["Tl", "4a", 0, 0, 0], ["Tl", "8b", 0.25, 0.25, 0.0477], ["V", "4a", 0, 0, 0.5108], ["Se", "8c", 0, 0.1714, 0.341], ["S", "8d", 0.1653, 0, 0.6747]], "relaxed_in": "r²SCAN+rVV10", "starting_structure": "a calculated one from the Materials Project"}, "values": {"electron_mass_mₑ": 1.9, "electron_masses_by_direction_mₑ": {"along b": 1.6, "along c": 1.9, "along a": 2.3}, "electron_density_of_states_mass_mₑ": 2.7, "effective_density_of_conduction_states_at_300_K_per_cm3": 1.1e+20, "conduction_bottom_at": "zone-boundary point k = (1, 0, 0)", "distance_to_the_next_conduction_band_eV": 0.12, "hole_mass_mₑ": 0.76, "hole_masses_by_direction_mₑ": {"along a": 0.41, "along c": 0.91, "along b": 2.5}, "hole_density_of_states_mass_mₑ": 0.9, "effective_density_of_valence_states_at_300_K_per_cm3": 2.2e+19, "valence_top_at": "zone-boundary point k = (1, 0, 0)", "distance_to_the_next_valence_band_eV": 0.3}, "ground_state": {"method": "r²SCAN+rVV10", "program": "dft", "energy_above_hull_meV_per_atom": 0, "magnetic_order": "none"}, "run_times": {"this_property": ["r²SCAN+rVV10 single point with band energies (8 atoms, 36 k-points, bands at 57 k-points): 23 s on 4 vCPUs (Intel Xeon).", "r²SCAN+rVV10 single point with band energies, 4 runs (8 atoms, 36 k-points): from 13 s (bands at 267 k-points) to 19 s (bands at 320 k-points) on 16 vCPUs (AMD EPYC), summing to 60 s.", "BoltzTraP2, band interpolation and Boltzmann transport (8 atoms, 6 bands, 571 irreducible k-points): 5 s on 4 vCPUs (AMD EPYC).", "Together these used 18 vCPU-minutes."]}}